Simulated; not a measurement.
{"formula": "Tl3Mg2SnF9", "space_group": "P-3m1", "property": "refractive index and optical absorption", "method": {"name": "r²SCAN by independent particles, moved to HSE06's gap, without excitons, local fields, phonons or spin–orbit coupling", "program": "dft", "known_error": "In our tests on 54 crystals with direct gaps over 1.2 eV, it missed the refractive index measured below the gap by 3% on average, while Abbe numbers were about a quarter too high, and absorption near the edge was often only half the measured."}, "notes": ["If p, d or f levels of Tl form a band edge, spin–orbit coupling mixes them, which can brighten a weak or forbidden transition, though not one that parity forbids, and can shrink the spread between polarisations.", "The onsets share the error of HSE06's gap. In our tests on ten halides of Tl or Pb, HSE06 without spin–orbit coupling missed the measured gap by 0.3 eV on average, either way.", "In our tests on five halides of Tl or Pb, HSE06's gap with the coupling was 0.4 to 1.0 eV narrower than the measured one.", "Coordinates of k are in the reciprocal axes of the conventional cell.", "The remaining notes are on the crystal's structure and ground state.", "Without spin–orbit coupling, the gap in r²SCAN of a halide of Tl or Pb is typically about 10% too narrow.", "With spin–orbit coupling a gap in r²SCAN is usually too narrow, so it needn't be nearer the real one than the gap without."], "caution": "Some of these results are doubtful; see the notes after them.", "structure": {"cell": {"a": 5.947, "c": 7.561}, "sites": [["Tl", "1a", 0, 0, 0], ["Tl", "2d", "1/3", "2/3", 0.3178], ["Mg", "2d", "1/3", "2/3", 0.8521], ["Sn", "1b", 0, 0, 0.5], ["F", "3e", 0.5, 0, 0], ["F", "6i", 0.1777, 0.8223, 0.6979]], "relaxed_in": "r²SCAN", "starting_structure": "a calculated one from the Alexandria database"}, "values": {"refractive_index_at_long_wavelengths": 1.84, "electronic_permittivity": 3.37, "refractive_index_at_589_nm": 1.88, "refractive_index_at_589_nm_by_polarisation": {"across c": 1.89, "along c": 1.86}, "birefringence_at_long_wavelengths": 0.02, "birefringence_at_589_nm": 0.028, "abbe_number": 24, "onset_of_direct_absorption_at_1_per_μm_eV": 4.31, "onset_above_band_gap_eV": 0.08, "onset_of_direct_absorption_at_10_per_μm_eV": 4.49, "direct_absorption_at_589_nm_per_μm": 0, "efficiency_of_an_ideal_solar_cell_0.5_μm_thick_by_direct_absorption_percent": 0.0}, "ground_state": {"method": "r²SCAN", "program": "dft", "energy_above_hull_meV_per_atom": 49, "magnetic_order": "none"}, "notes_on_the_results": {"notes": ["Every transition is moved up by 0.77 eV, which makes the least direct gap 4.31 eV, as in HSE06. The band gap in HSE06 is 4.23 eV, and without phonons nothing is absorbed between the two.", "The transition across r²SCAN's least direct gap, at a point near k = (0.31, 0.28, 0.5), is weak: its Kane energy 2|p|²/m is 0.65 eV, as a mean over polarisations (0.98 across c and 0.01 along c). The first transition at that point whose mean Kane energy is 1 eV or more lies 1.56 eV higher.", "Some polarisation reaches 1 per μm at 4.31 eV, and at 4.48 eV all of them do, a spread of 0.17 eV. By axis, it is first reached at 4.31 eV across c and 4.48 eV along c.", "Up to 11 eV, the mean ε₂, smoothed by 0.1 eV, has 5 peaks, of which the lowest in energy and the most prominent are 1.9 at 4.7 eV, 3.8 at 6.3 eV, 4.3 at 7.8 eV and 5.0 at 8.9 eV.", "Spin–orbit coupling, which is left out, narrows the least direct gap by 0.24 eV, and may move the onsets by as much."]}, "run_times": {"this_property": ["HSE06 single point with band energies (15 atoms, 36 k-points, bands at 4 k-points): 33 s on 16 vCPUs (Intel Xeon).", "r²SCAN single point with independent-particle optics (15 atoms, 100 k-points, 117 bands, k·p interpolation between the k-points): 76 s on 4 vCPUs (Intel Xeon).", "r²SCAN single point with independent-particle optics (15 atoms, 100 k-points, 1 k-point for the optics, 28 empty bands): 22 s on 4 vCPUs (Intel Xeon).", "Together these used 15 vCPU-minutes."]}}